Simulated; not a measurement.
{"formula": "MoMnNi14", "space_group": "P4/mmm", "property": "magnetocrystalline anisotropy and orbital moments", "method": {"name": "r²SCAN with spin–orbit coupling, in the projected form, by second variation, summed by tetrahedra", "program": "dft", "known_error": "On 20 ferromagnetic metals in our tests, given their measured structures and orders, it had the measured easy direction for 16 and the anisotropy constant within a factor of two for 10, but another order can reverse its sign. r²SCAN has no unique form for spins that can tilt. On 60 random magnets with small cells, in the DFT code but with smearing, older PAW data and coarser k-meshes, the spin–orbit part in its multicollinear form, which we trust less, differed from the projected form's by a median of 21%, and had the other sign for 6. In the projected form, second variation came within 10% of self-consistent runs for 56 of the 58 of those that had both."}, "notes": ["The anisotropy field is 2K/M, the magnetic hardness is √(K/μ₀M²), and the bound on the energy product is for a coercivity as large as that field.", "The anisotropy is for 0 K, and includes the dipolar energy. We haven't tested the orbital moments against measurements.", "An element's sites are numbered as they come in the structure.", "The remaining notes are on the crystal's structure and ground state.", "r²SCAN can give a metal moments that are too large, or that the real one lacks, and can choose the wrong order."], "structure": {"cell": {"a": 4.99, "c": 7.054}, "sites": [["Mo", "1a", 0, 0, 0], ["Mn", "1c", 0.5, 0.5, 0], ["Ni", "1b", 0, 0, 0.5], ["Ni", "1d", 0.5, 0.5, 0.5], ["Ni", "2e", 0, 0.5, 0.5], ["Ni", "2f", 0, 0.5, 0], ["Ni", "8r", 0.2497, 0.2497, 0.2562]], "relaxed_in": "r²SCAN", "starting_structure": "a calculated one from the Alexandria database"}, "values": {"anisotropy_constant_MJ_per_m3": 0.46, "anisotropy_energy_meV_per_magnetic_atom": 0.039, "easy_axis": "c", "direction_is_clear_of_the_k_point_error": true, "anisotropy_field_T": 1.5, "magnetic_hardness_parameter": 1.0, "bound_on_the_energy_product_kJ_per_m3": 116, "spin_magnetisation_T": 0.76, "orbital_moments_μB": {"spins along c": {"Mn": 0.014, "Ni1": 0.084, "Ni2": 0.081, "Ni3": 0.042, "Ni4": 0.011, "Ni5": 0.037}, "spins along a": {"Mn": 0.016, "Ni1": 0.083, "Ni2": 0.075, "Ni3": 0.047, "Ni4": 0.015, "Ni5": 0.032}}}, "ground_state": {"method": "r²SCAN", "program": "dft", "energy_above_hull_meV_per_atom": 41, "magnetic_order": "ferromagnetic"}, "notes_on_the_results": {"notes": ["Spin–orbit coupling is added to the collinear state by second variation. In r²SCAN the spin moments within atomic spheres are Mn 3.68, Ni1 0.96, Ni2 0.75, Ni3 0.75, Ni4 0.35, Ni5 0.58 μB. The magnetic atoms are taken to be those of Mn, Ni1, Ni2, Ni3 and Ni5.", "The easy axis is c. Spins at right angles to it, along a, cost 0.0388 meV per magnetic atom more, so K = 0.46 MJ/m³, to within about 0.09 from the k-points and how they are summed.", "In meV per magnetic atom, the energy along a less that along c is made of +0.0232 from spin–orbit coupling in second variation with smearing, +0.0144 from removing the smearing and +0.0012 from the dipolar fields between the atoms (without a sample's shape). Half the change in each element's spin–orbit energy is Mo −0.0014, Mn −0.0002, Ni +0.0243. That splits what two elements cause together equally between them, and would add up to the first part if second order were exact. The shares leave out what removing the smearing adds, so they are at best a rough guide to which element causes the anisotropy.", "Orbital moments are means over a site's atoms, projected on orthogonalised (Löwdin) atomic orbitals, in second variation, and positive where parallel to the atom's spin.", "The dipolar part is summed over the spin density of the run without spin–orbit coupling. It leaves out each atom's field on itself, taking an atom to be all the points that lie nearest to it.", "In its projected form, r²SCAN sees the spin density only along the direction that is being tested, so a tilt of the spins away from that direction has no exchange field.", "By the DFT code's own check, the state without spin–orbit coupling may be unstable. No lower one was sought, and it could have another anisotropy.", "The finest k-mesh has 5,832 points. The directions' energies are summed on it by tetrahedra, which have no smearing but converge more slowly with the k-mesh. The density, the spin and orbital moments and the elements' shares have a Gaussian smearing of 0.1 eV. The PAW data and the cutoff, of 528 eV, are the defaults of the DFT code."]}, "run_times": {"this_property": ["r²SCAN single point (16 atoms, 216 k-points, spin-polarised): 51 s on 8 vCPUs (Intel Xeon).", "NumPy and SciPy, dipolar sum over the spin density: 7 s on 8 vCPUs (Intel Xeon).", "r²SCAN single point with force-theorem magnetic anisotropy, continued from the converged state, 2 runs (16 atoms, 216 k-points, spin-polarised): 3.6 min (1,728-point k-mesh for the non-self-consistent bands) and 7.9 min (5,832-point k-mesh for the non-self-consistent bands) on 8 vCPUs (Intel Xeon).", "Together these used 1.7 vCPU-hours."]}}